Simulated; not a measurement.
{"formula": "Lu2O3", "space_group": "C2/m", "property": "lattice thermal conductivity", "of": {"temperature_K": 300}, "method": {"name": "the phonons' Boltzmann equation with three-phonon, four-phonon and isotope scattering, and wave-like tunnelling between branches, on forces from r²SCAN", "program": "The DFT code, phono3py 4.13 and FourPhonon 1.3, with our own scripts for the force constants", "known_error": "In our test of r²SCAN near 300 K on 44 crystals that are bonded in three dimensions, it lay typically 13% above single crystals' measured values and 50% above polycrystals', and one in ten was off by a factor of 2."}, "notes": ["The conductivity is a mean over directions, for the perfect lattice as it is at 0 K, whether or not that survives to this temperature.", "The force constants were fitted to the forces in 92 randomly displaced supercells, with Born charges found by perturbation theory with r²SCAN.", "The strongest bonds set the cubic forces' share, which says little of a loosely held atom.", "The carriers' medians are weighted by the heat that each mode carries, and that of the free path needn't be the product of the other two. These medians follow whichever modes still carry the heat, so more scattering can raise them.", "Branches are counted from the lowest at each wavevector.", "The phonons' mesh has 450 wavevectors, and a listed mode's share of the heat is that of all its equivalent wavevectors together. The modes nearest Γ also stand for the longer waves that the mesh misses, so their shares, and those of the lowest frequencies, depend on the mesh.", "Tunnelling between branches is in the conductivity, and is left out of the shares of the heat and of the medians.", "An element's sites are numbered in the order in which the structure lists them.", "Wavevectors q are in the reciprocal axes of the conventional cell.", "The remaining notes are on the crystal's structure and ground state.", "The gap in r²SCAN is typically 20 to 30% too narrow, by our tests."], "caution": "The crystal's structure or ground state is in some doubt; see the notes after the results.", "structure": {"cell": {"a": 13.755, "b": 3.387, "c": 8.413, "beta": 100.39}, "sites": [["Lu", "4i", 0.1352, 0, 0.4867], ["Lu", "4i", 0.1914, 0, 0.1374], ["Lu", "4i", 0.4678, 0, 0.1853], ["O", "2a", 0, 0, 0], ["O", "4i", 0.0305, 0, 0.657], ["O", "4i", 0.292, 0, 0.3779], ["O", "4i", 0.3257, 0, 0.0323], ["O", "4i", 0.3727, 0, 0.7194]], "relaxed_in": "r²SCAN", "starting_structure": "a calculated one from the Materials Project"}, "values": {"conductivity_W_per_m_K": 5.0, "conductivity_by_axis_W_per_m_K": {"a": 4.4, "b": 6.1, "c": 4.3}, "principal_conductivities_W_per_m_K": [4.2, 4.5, 6.1], "isotopically_pure_conductivity_W_per_m_K": 5.0, "conductivity_in_100_nm_grains_W_per_m_K": 3.4, "conductivity_by_axis_within_one_100_nm_grain_W_per_m_K": {"a": 2.9, "b": 4.5, "c": 3.0}, "frequency_below_which_heat_is_carried_in_100_nm_grains_cm-1": {"50%": 85, "90%": 197}, "percent_of_heat_by_the_lowest_three_branches_in_100_nm_grains": 45, "lattice_thermal_diffusivity_mm2_per_s": 1.9, "isochoric_heat_capacity_MJ_per_m3_K": 2.62, "heat_carriers": {"median_free_path_nm": 32, "median_speed_km_per_s": 2.7, "median_lifetime_ps": 11, "percent_of_heat_capacity_that_carries_half_the_heat": 0.68}, "frequency_below_which_heat_is_carried_cm-1": {"50%": 52, "90%": 166}, "percent_of_heat_by_frequency_cm-1": {"0 to 50": 46, "50 to 100": 26, "100 to 150": 15, "150 to 200": 7, "200 to 250": 1, "250 to 300": 1, "over 300": 5}, "percent_of_heat_by_branch": {"1": 14, "2": 26, "3": 21, "4": 3, "5": 2, "6": 3, "7 to 45": 31}, "modes_that_carry_the_most_heat": [{"branch": 2, "at": "q = (1/3, 0, 0)", "equivalent_wavevectors": 2, "frequency_cm-1": 26, "speed_km_per_s": 3.0, "lifetime_ps": 130, "percent_of_heat": 5.3}, {"branch": 3, "at": "q = (0, 0, 1/5)", "equivalent_wavevectors": 2, "frequency_cm-1": 46, "speed_km_per_s": 5.5, "lifetime_ps": 38, "percent_of_heat": 4.8}, {"branch": 3, "at": "q = (0, 1/15, 0)", "equivalent_wavevectors": 2, "frequency_cm-1": 35, "speed_km_per_s": 5.3, "lifetime_ps": 51, "percent_of_heat": 4.5}, {"branch": 2, "at": "q = (0, 1/15, 0)", "equivalent_wavevectors": 2, "frequency_cm-1": 21, "speed_km_per_s": 3.1, "lifetime_ps": 110, "percent_of_heat": 3.3}, {"branch": 2, "at": "q = (0, 1/15, 1/5)", "equivalent_wavevectors": 4, "frequency_cm-1": 34, "speed_km_per_s": 3.2, "lifetime_ps": 42, "percent_of_heat": 2.9}, {"branch": 3, "at": "q = (1/3, 1/15, 0)", "equivalent_wavevectors": 4, "frequency_cm-1": 56, "speed_km_per_s": 5.0, "lifetime_ps": 14, "percent_of_heat": 2.3}, {"branch": 3, "at": "q = (0, 1/15, 1/5)", "equivalent_wavevectors": 4, "frequency_cm-1": 51, "speed_km_per_s": 4.9, "lifetime_ps": 14, "percent_of_heat": 2.2}, {"branch": 2, "at": "q = (0, 0, 1/5)", "equivalent_wavevectors": 2, "frequency_cm-1": 23, "speed_km_per_s": 2.9, "lifetime_ps": 50, "percent_of_heat": 1.7}], "heat_capacity_weighted_anharmonic_linewidth_percent_of_frequency": 3.1, "cubic_forces_at_classical_thermal_displacements_percent_of_harmonic": 15, "four_phonon_percent_of_heat_carrying_phonons_scattering": 11, "tunnelling_percent_of_conductivity": 9}, "measured": ["Measured on Lu2O3 (cubic, Ia-3): thermal conductivity 12.5 W/(m K).", "Measured on Lu2O3 (bixbyite, Ia-3): thermal conductivity 12.6 W/(m K).", "Measured on Lu2O3 (bixbyite): thermal conductivity 12.2 W/(m K) (undoped).", "Measured on Lu2O3 (bixbyite, Ia-3): thermal conductivity 12.2 W/(m K) (298 K, undoped).", "Measured on Lu2O3 (Ia-3): thermal conductivity 12.2 W/(m K) (295 K).", "Measured on Lu2O3 (bixbyite, Ia-3): thermal conductivity 12.5 W/(m K) (298 K)."], "ground_state": {"method": "r²SCAN", "program": "dft", "energy_above_hull_meV_per_atom": 43, "magnetic_order": "none"}, "notes_on_the_results": {"notes": ["The direction of the lowest principal value lies 37° from c.", "The conductivity would be 14% higher without four-phonon scattering, and unchanged in the relaxation-time approximation.", "Our own correction for the longest sound waves, which phono3py's mesh samples poorly, gives 15% of the conductivity.", "The grains' walls are taken to scatter every phonon. The conductivity in grains includes 0.46 W/(m K) of tunnelling, which was calculated again with the walls' scattering added to the modes' widths. The values by axis within one grain include tunnelling.", "Tunnelling isn't calculated again for the mean values without four-phonon scattering and with one isotope of each element, but is held at 0.45 W/(m K).", "By the fitted force constants, the lowest optical mode at Γ is 66 cm⁻¹, moving the atoms mostly along b, with 95% of its kinetic energy on Lu (94% on Lu3); and the lowest mode of the waves that double the cell, at q = (0, 0, 1/2), is 39 cm⁻¹, moving the atoms mostly along b, with 92% of its kinetic energy on Lu (48% on Lu1 and 43% on Lu3). Under 40 cm⁻¹ the fit can be off by tens of cm⁻¹, and can hide a weak instability. A mode can be low because its atoms are heavy, so these shares needn't show which atom is held most loosely.", "A separate calculation of its harmonic spectrum, by frozen waves, found no imaginary mode at its own wavevectors.", "The remaining notes are on the crystal's structure and ground state.", "The crystal lies 43 meV per atom above another structure of this formula, a measured one (COD 1537844) in space group Ia-3."]}, "run_times": {"this_property": ["Drawing of randomly displaced supercells: 2 s on 4 vCPUs (AMD EPYC).", "r²SCAN single point, 96 runs: from 9 s (45 atoms, 2×2×2 k-mesh) to 5.8 min (75 atoms, 8 k-points) on 4 vCPUs, summing to 78 min.", "r²SCAN DFPT permittivity and Born charges with their ground state (15 atoms, 60 k-points, further k-points of its own for the field's response): 28 s on 4 vCPUs (Intel Xeon 6975P-C).", "phono3py and FourPhonon, phonon Boltzmann transport with three-phonon scattering and randomly sampled four-phonon processes, after a fit of force constants to given forces (15 atoms, 450 three-phonon q-points): 4.0 min on 16 vCPUs (Intel Xeon).", "Together these used 6.3 vCPU-hours."]}}